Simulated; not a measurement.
{"conductor": "W (bcc)", "boundary": "Σ9 (114)[1-10] symmetric tilt boundary", "disorientation_deg": 38.9, "guest": "O", "series": ["The resistance that guests add to the Σ9 (114)[1-10] symmetric tilt boundary of W (bcc)", "The resistance that O adds to conductors' grain boundaries"], "method": "Landauer transmission at zero bias between two semi-infinite perfect crystals, from plane-wave PAW DFT in our DFT code, in r²SCAN, PBEsol, LAK (the meta-GGA of Lebeda, Aschebrock and Kümmel) and PBEsol+SOC (with spin–orbit coupling), all on one structure. The junction's potential comes from a slab of 66 atoms, with about 15 Å or more of each crystal, k-points that span 38 Å or more, a Gaussian smearing of 0.1 eV and no search for lower electronic states. Each crystal's potential comes from a bulk run of its own. The plane waves fade out smoothly around 540 eV in r²SCAN, 510 eV in PBEsol, 570 eV in LAK and 510 eV in PBEsol+SOC. The conductance per area, G, is averaged over the electrons' energies at 300 K, with the atoms at rest, and is summed over 1,356 inequivalent k-points in r²SCAN, which the program refined. With G₁ and G₂ the perfect crystals' ballistic conductances, the specific resistance is 1/G − (1/G₁ + 1/G₂)/2, a formula that takes the arriving electrons' directions to be randomised. 1 fΩ m² is 10⁻¹⁵ Ω m². Those sizes and methods are of the cell with 4.69 guests per nm². The clean boundary has the same cutoffs, in its own repeat.", "structure_found_by": "The clean boundary is flat, ordered and at 0 K. 4,197 trials on interatomic potentials, ranked by the learned potential PET-MAD, proposed its forms. r²SCAN relaxed the best in a periodic bicrystal, whose boundaries are about 13 Å apart, and this is the lowest that ended soundly, or the simplest that ties with it. It was then set between two perfect crystals at r²SCAN's lattice, which were held at the offset of that bicrystal's grains, and r²SCAN relaxed the 19 Å between them again, in a slab with about 7 Å or more of each. At 1.17 guests per nm², a learned potential proposed the guest's sites, r²SCAN relaxed 7 of them, and the lowest sound one was taken. Each denser cell starts from that site in a smaller repeat, with no new search, so it needn't be the lowest form at its coverage, and whether it would form wasn't calculated. Every cell was relaxed as a bicrystal with guests at one of its two boundaries, whose grains could part and slide, and then between perfect crystals as the clean one was. The guests are an ordered array, and not a random one. The dilute guest had no moment over 0.1 μB, so no cell has spin.", "tests": "On 15 ordered grain boundaries in 11 conductors, 25 Å of each crystal in the slab changed the resistance by at most 0.5%. Relaxing a region about 10 Å thicker around each of those boundaries changed its resistance by at most 2%. As a second code, SIESTA with TBtrans repeated 200 of our smaller ordered boundaries in PBEsol, on the same structures and by the same formula. Of those, 95 had a guest, and 183 were drawn at random. It gave no result on 2 more. Our DFT code's whole resistance differed from SIESTA's by a median 1.3%, and by at most 20%. In seven null tests, in which the guest was the host's own atom in a shaken supercell, the resistance came within 1.5% of the clean boundary's, and our margin for a real change is twice that. Without the refined run, what the guests add in the main method moved by a median 0.2% of the clean boundary's resistance, and by at most 3%, in 51 cells of 19 cases. A null test at copper's coherent twin was then 3.6% off, so without that run the margin is 7% at a boundary that reflects under a tenth.", "lab_check": "We found no usable measurement of what a known amount of an impurity adds to a boundary's resistance. On elemental metals' clean boundaries this method missed its lab check, as in earlier studies, since real polycrystals resisted up to several times as much.", "the_dilute_site": {"about": "In r²SCAN, PBEsol and RPBE, on r²SCAN's structures, scaled to each method's lattice, at a fixed length and at 0 K. A negative energy favours the boundary over the guest's lowest site in the bulk. In 20 tests, twice the area moved such an energy by about 0.04 eV on average (3 to 6% of the mean size), and by 0.2 eV at most. The lab check above isn't of these energies.", "sort": "an added atom", "distance_from_the_boundary's_plane_A": 1.0, "segregation_energy_eV": {"r²SCAN": -3.14, "PBEsol": -2.97, "RPBE": -2.84}}, "by_coverage": [{"guests_per_nm2": 1.17, "guests'_spacing_along_their_rows_and_between_those_A": [9.0, 9.5], "doubts": ["Some of these results are doubtful; see the notes after them."], "results": {"r²SCAN": {"specific_resistance_fOhm_m2": 1.39, "conductance_per_fOhm_m2": 0.3945, "perfect_crystal's_ballistic_conductance_per_fOhm_m2": 0.871, "percent_of_channels_reflected": 54.7, "program's_estimate_of_the_k_sum's_error_in_the_conductance_percent": 0.8}, "PBEsol": {"specific_resistance_fOhm_m2": 1.28, "conductance_per_fOhm_m2": 0.4291, "perfect_crystal's_ballistic_conductance_per_fOhm_m2": 0.953, "percent_of_channels_reflected": 55.0, "program's_estimate_of_the_k_sum's_error_in_the_conductance_percent": 0.8}, "LAK": {"specific_resistance_fOhm_m2": 1.6, "conductance_per_fOhm_m2": 0.3442, "perfect_crystal's_ballistic_conductance_per_fOhm_m2": 0.766, "percent_of_channels_reflected": 55.1, "program's_estimate_of_the_k_sum's_error_in_the_conductance_percent": 0.8}, "PBEsol+SOC": {"specific_resistance_fOhm_m2": 1.59, "conductance_per_fOhm_m2": 0.3532, "perfect_crystal's_ballistic_conductance_per_fOhm_m2": 0.806, "percent_of_channels_reflected": 56.2, "program's_estimate_of_the_k_sum's_error_in_the_conductance_percent": 0.9}}, "clean_boundary's_specific_resistance_fOhm_m2": {"r²SCAN": 1.32, "PBEsol": 1.23, "LAK": 1.54, "PBEsol+SOC": 1.6}, "added_resistance_fOhm_m2": {"r²SCAN": 0.06, "PBEsol": 0.06, "LAK": 0.06, "PBEsol+SOC": -0.01}, "added_as_percent_of_the_clean": {"r²SCAN": 5, "PBEsol": 5, "LAK": 4, "PBEsol+SOC": 0}, "agreement": "The change is within our margin of 3% in some of the methods.", "in_r²SCAN": {"guest's_neighbours_within_1.25_times_its_shortest_bonds_A": {"W": [2.07, 2.09, 2.11, 2.17, 2.19]}, "widening_over_the_clean_boundary_A": 0.07, "grains'_slide_from_the_start_A": 0.04, "largest_change_in_a_distance_under_3.5_A_from_the_start_A": 0.02, "guest's_Bader_charge_e": -1.28}, "notes_on_the_results": {"doubts": ["In r²SCAN and PBEsol and LAK and PBEsol+SOC this cell or the clean one lacks the second, refined self-consistent run, so their difference is less sure.", "In the transmission's longer slab r²SCAN leaves a force of 0.12 eV/Å on a relaxed atom."]}}, {"guests_per_nm2": 2.35, "guests'_spacing_along_their_rows_and_between_those_A": [5.3, 8.1], "doubts": ["Some of these results are doubtful; see the notes after them."], "results": {"r²SCAN": {"specific_resistance_fOhm_m2": 1.46, "conductance_per_fOhm_m2": 0.3829, "perfect_crystal's_ballistic_conductance_per_fOhm_m2": 0.87, "percent_of_channels_reflected": 56.0, "program's_estimate_of_the_k_sum's_error_in_the_conductance_percent": 0.8}, "PBEsol": {"specific_resistance_fOhm_m2": 1.34, "conductance_per_fOhm_m2": 0.4182, "perfect_crystal's_ballistic_conductance_per_fOhm_m2": 0.952, "percent_of_channels_reflected": 56.1, "program's_estimate_of_the_k_sum's_error_in_the_conductance_percent": 0.8}, "LAK": {"specific_resistance_fOhm_m2": 1.68, "conductance_per_fOhm_m2": 0.3351, "perfect_crystal's_ballistic_conductance_per_fOhm_m2": 0.766, "percent_of_channels_reflected": 56.2, "program's_estimate_of_the_k_sum's_error_in_the_conductance_percent": 0.7}, "PBEsol+SOC": {"specific_resistance_fOhm_m2": 1.61, "conductance_per_fOhm_m2": 0.3515, "perfect_crystal's_ballistic_conductance_per_fOhm_m2": 0.807, "percent_of_channels_reflected": 56.4, "program's_estimate_of_the_k_sum's_error_in_the_conductance_percent": 0.8}}, "clean_boundary's_specific_resistance_fOhm_m2": {"r²SCAN": 1.32, "PBEsol": 1.23, "LAK": 1.54, "PBEsol+SOC": 1.6}, "added_resistance_fOhm_m2": {"r²SCAN": 0.14, "PBEsol": 0.11, "LAK": 0.13, "PBEsol+SOC": 0.01}, "added_as_percent_of_the_clean": {"r²SCAN": 11, "PBEsol": 9, "LAK": 9, "PBEsol+SOC": 0}, "agreement": "The change is within our margin of 3% in some of the methods.", "in_r²SCAN": {"guest's_neighbours_within_1.25_times_its_shortest_bonds_A": {"W": [2.08, 2.1, 2.12, 2.15, 2.18]}, "widening_over_the_clean_boundary_A": 0.12, "grains'_slide_from_the_start_A": 0.17, "largest_change_in_a_distance_under_3.5_A_from_the_start_A": 0.2, "guest's_Bader_charge_e": -1.28}, "notes_on_the_results": {"doubts": ["The methods differ by more than twofold on what the guest adds, so its size is unsettled.", "In r²SCAN and PBEsol and LAK and PBEsol+SOC this cell or the clean one lacks the second, refined self-consistent run, so their difference is less sure.", "In the transmission's longer slab r²SCAN leaves a force of 0.10 eV/Å on a relaxed atom."]}}, {"guests_per_nm2": 4.69, "guests'_spacing_along_their_rows_and_between_those_A": [4.5, 4.8], "doubts": ["Some of these results are doubtful; see the notes after them."], "results": {"r²SCAN": {"specific_resistance_fOhm_m2": 1.51, "conductance_per_fOhm_m2": 0.3757, "perfect_crystal's_ballistic_conductance_per_fOhm_m2": 0.87, "percent_of_channels_reflected": 56.8, "program's_estimate_of_the_k_sum's_error_in_the_conductance_percent": 0.7}, "PBEsol": {"specific_resistance_fOhm_m2": 1.41, "conductance_per_fOhm_m2": 0.4055, "perfect_crystal's_ballistic_conductance_per_fOhm_m2": 0.951, "percent_of_channels_reflected": 57.4, "program's_estimate_of_the_k_sum's_error_in_the_conductance_percent": 0.7}, "LAK": {"specific_resistance_fOhm_m2": 1.72, "conductance_per_fOhm_m2": 0.3306, "perfect_crystal's_ballistic_conductance_per_fOhm_m2": 0.765, "percent_of_channels_reflected": 56.8, "program's_estimate_of_the_k_sum's_error_in_the_conductance_percent": 0.7}, "PBEsol+SOC": {"specific_resistance_fOhm_m2": 1.58, "conductance_per_fOhm_m2": 0.3548, "perfect_crystal's_ballistic_conductance_per_fOhm_m2": 0.807, "percent_of_channels_reflected": 56.0, "program's_estimate_of_the_k_sum's_error_in_the_conductance_percent": 0.7}}, "clean_boundary's_specific_resistance_fOhm_m2": {"r²SCAN": 1.32, "PBEsol": 1.23, "LAK": 1.54, "PBEsol+SOC": 1.6}, "added_resistance_fOhm_m2": {"r²SCAN": 0.19, "PBEsol": 0.19, "LAK": 0.17, "PBEsol+SOC": -0.02}, "added_as_percent_of_the_clean": {"r²SCAN": 14, "PBEsol": 15, "LAK": 11, "PBEsol+SOC": -1}, "agreement": "The change is within our margin of 3% in some of the methods.", "in_r²SCAN": {"guest's_neighbours_within_1.25_times_its_shortest_bonds_A": {"W": [2.08, 2.13, 2.13, 2.13, 2.2]}, "widening_over_the_clean_boundary_A": 0.18, "grains'_slide_from_the_start_A": 0.37, "largest_change_in_a_distance_under_3.5_A_from_the_start_A": 0.21, "guest's_Bader_charge_e": -1.27}, "notes_on_the_results": {"doubts": ["From its start at the searched site the grains slid by 0.4 Å, and neighbours' distances changed by up to 0.2 Å. So the boundary has changed its form, and the added resistance includes that.", "The methods differ by more than twofold on what the guest adds, so its size is unsettled.", "In r²SCAN and PBEsol and LAK and PBEsol+SOC this cell or the clean one lacks the second, refined self-consistent run, so their difference is less sure."]}}], "the_boundary": {"about": "In r²SCAN, for the clean boundary in the periodic bicrystal. A bond joins atoms within 3.83 Å. An atom is disturbed if its neighbours lie, as a root mean square, over a tenth of the shortest bond from their places in either grain.", "lattice_constants_A": [3.169, 3.169, 3.169], "energy_J_m2": 2.654, "excess_volume_A3_per_A2": 0.35, "repeat's_area_A2": 21.3, "the_boundary's_plane_is": "no mirror or glide plane", "disturbed_atoms_per_nm2": 28.2, "net_bonds_missing_per_nm2": 14.1, "shortest_distances_A": {"bicrystal": {"W–W": 2.59}, "bulk": {"W–W": 2.74}}}, "structure_at_4.69_guests_per_nm2": {"guest's_place_among_the_atoms_between_counted_from_0": 12, "repeat_in_the_plane_A": [[4.4816, 0.0, 0.0], [-2.2408, 4.7535, 0.0]], "lower_crystal": {"fills_the_heights_below_A": 3.224, "vectors_A": [[-4.4816, 0.0, 0.0], [-2.2408, -4.7535, 0.0], [2.2408, 2.1127, 0.7469]], "atoms_A": [["W", 1.122, 2.42, 6.586]]}, "atoms_between_A": [["W", 1.123, 3.477, 3.593], ["W", 1.123, 0.837, 4.342], ["W", -1.119, 2.95, 5.088], ["W", 3.363, 0.31, 5.838], ["W", 1.12, 2.425, 6.585], ["W", -1.119, 4.535, 7.325], ["W", 3.358, 1.902, 8.068], ["W", 1.122, 4.023, 8.832], ["W", 1.106, 1.37, 9.543], ["W", -1.153, 3.487, 10.326], ["W", 3.359, 0.815, 11.081], ["W", 1.159, 2.788, 11.755], ["O", -0.247, 4.285, 12.086], ["W", -1.123, 2.696, 13.201], ["W", 1.144, 0.614, 13.802], ["W", 1.177, 3.21, 14.659], ["W", 3.398, 1.089, 15.325], ["W", -1.073, 3.774, 16.091], ["W", 1.161, 1.646, 16.838], ["W", 1.165, 4.294, 17.595], ["W", 3.407, 2.176, 18.317], ["W", 1.167, 0.066, 19.083], ["W", 1.168, 2.702, 19.821], ["W", 3.408, 0.591, 20.576], ["W", -1.073, 3.228, 21.316], ["W", 1.167, 1.118, 22.072]], "upper_crystal": {"fills_the_heights_above_A": 22.437, "vectors_A": [[4.4816, 0.0, 0.0], [2.2408, 4.7535, 0.0], [-2.2408, -2.1127, 0.7469]], "atoms_A": [["W", 1.167, 2.702, 19.823]]}}, "run_times": ["r²SCAN relaxation between two leads, in our DFT code, 2 runs (43 to 44 atoms): 42 to 112 s each on 16 vCPUs (AMD EPYC).", "r²SCAN relaxation of a bicrystal and its third vector, in our DFT code, 2 runs (136 to 137 atoms): 159 to 390 s each on 32 vCPUs (AMD EPYC 9755, Intel Xeon).", "r²SCAN relaxation between two leads, in our DFT code, 2 runs (87 to 173 atoms): 183 to 551 s each on 32 vCPUs (Intel Xeon).", "r²SCAN transmission in our DFT code, 2 runs (131 to 261 atoms): 203 to 680 s each on one H100.", "PBEsol transmission in our DFT code, 2 runs (131 to 261 atoms): 190 to 603 s each on one H100.", "LAK transmission in our DFT code, 2 runs (131 to 261 atoms): 203 to 655 s each on one H100.", "transmission in our DFT code, with no result as it ran out of memory: 158 s on one H100.", "PBEsol+SOC transmission in our DFT code, in which at least one calculation stopped for want of memory: 5 s on 32 vCPUs (Intel Xeon).", "PBEsol+SOC transmission in our DFT code, 4 runs (65 to 261 atoms): 200 to 8,091 s each on one H100.", "r²SCAN transmission in our DFT code, 2 runs (65 to 66 atoms): 1,562 to 1,588 s each on 16 vCPUs (AMD EPYC, Intel Xeon).", "PBEsol transmission in our DFT code, 2 runs (65 to 66 atoms): 1,336 to 1,983 s each on 16 vCPUs (AMD EPYC 9755, Intel Xeon 6975P-C).", "LAK transmission in our DFT code, 2 runs (65 to 66 atoms): 1,967 to 2,934 s each on 16 vCPUs (Intel Xeon, Intel Xeon 6975P-C).", "r²SCAN relaxation of a bicrystal and its third vector, in our DFT code, 4 runs (34 to 69 atoms): 57 to 402 s each on 16 vCPUs (AMD EPYC 9755, Intel Xeon, Intel Xeon 6975P-C)."]}